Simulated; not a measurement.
{"formula": "Cr3C2", "space_group": "Pnma", "property": "relaxed structure and ground state", "method": {"name": "LDA", "program": "dft", "in_general": "The crystal is relaxed with density functional theory in a plane-wave PAW code, using LDA, the local density approximation, with spin. DFT starts from a learned potential's guess (PET-MAD or PET-OMat) where that lies near the starting structure, and from the starting structure too where the guess goes far. A few collinear magnetic orders are tried wherever a moment survives, and the relaxation keeps the starting symmetry unless such an order lowers it. All this is at 0 K, for perfectly ordered crystals, without zero-point energy, spin–orbit coupling, a Hubbard U or long-range dispersion forces.", "caveats": ["Its PAW files were made for PBE, and in tests two programs' LDA formation energies typically differed by 0.01 eV per atom, and by 0.02 in oxides."]}, "values": {"volume_Å3_per_atom": 8.31, "density_g_per_cm3": 7.2, "formation_energy_eV_per_atom": -0.23, "band_gap_eV": 0.0, "magnetic_order": "none"}, "structure": {"cell": {"a": 5.379, "b": 2.742, "c": 11.267}, "sites": [["Cr", "4c", 0.0135, 0.25, 0.0973], ["Cr", "4c", 0.186, 0.25, 0.7263], ["Cr", "4c", 0.3679, 0.25, 0.9318], ["C", "4c", 0.0977, 0.25, 0.2975], ["C", "4c", 0.2398, 0.25, 0.5486]], "relaxed_in": "LDA", "starting_structure": "a measured one from the Crystallography Open Database", "before_relaxation": {"space_group": "Pnma", "cell": {"a": 5.533, "b": 2.829, "c": 11.472}, "sites": [["Cr", "4c", 0.0163, 0.25, 0.0983], ["Cr", "4c", 0.1808, 0.25, 0.7265], ["Cr", "4c", 0.3691, 0.25, 0.9313], ["C", "4c", 0.0993, 0.25, 0.2939], ["C", "4c", 0.2404, 0.25, 0.5469]]}}, "measured": ["Measured at an unlisted temperature: a = 5.533 Å, b = 2.829 Å and c = 11.472 Å (Acta Chemica Scandinavica, 1969; COD 9009906). The relaxed volume is 7.5% smaller. In the measured cell, the relaxed fractional coordinates put every atom within 0.05 Å of its measured place."], "notes_on_the_results": {"notes": ["Relaxed Cr₃C₂: space group Pnma, 20 atoms in the primitive cell, 8.31 Å³ per atom, 7.20 g/cm³", "Neighbours: Cr1 has 5 C at 1.99 to 2.53 Å and 11 Cr at 2.49 to 2.74 Å. Cr2 has 5 C (2 at 1.97, 1 at 2.02 and 2 at 2.07 Å) and 10 Cr at 2.47 to 2.74 Å. Cr3 has 5 C (2 at 1.99, 1 at 2.01 and 2 at 2.05 Å) and 9 Cr at 2.47 to 2.74 Å. C1 has 8 Cr at 1.97 to 2.53 Å. C2 has 7 Cr at 1.99 to 2.21 Å.", "Formation energy: −0.230 eV per atom, from bcc Cr (space group Im-3m) and graphite (space group P6_3/mmc).", "Magnetism: no moments. No lower state came from starting with parallel or opposed spins.", "Band gap (LDA): none, so it is a metal. The density of states at the Fermi level, averaged over about 0.1 eV, is 0.73 per eV per atom."]}, "run_times": {"this_calculation": ["LDA single point, 22 runs (20 atoms): from 9 s (200 k-points, light settings) to 6.5 min (180 k-points, spin-polarised, light settings) on 4 vCPUs, summing to 56 min.", "LDA single point, 7 runs (spin-polarised, light settings): from 20 s (20 atoms, 200 k-points) to 63 s (40 atoms, 100 k-points) on 16 vCPUs, summing to 4.4 min.", "LDA relaxation (20 atoms, 252 k-points, 7 steps): 21 s on 16 vCPUs (AMD EPYC).", "LDA single point with band energies (20 atoms, 288 k-points, bands at 252 k-points): 10 s on 16 vCPUs (AMD EPYC).", "Together these used 5.0 vCPU-hours."]}}